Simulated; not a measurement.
{"title": "Ga in place of Ge, by its depth in H-covered Ge(001)-2×1", "sort": "surface segregation", "process": "epitaxy on Ge from the vapour, or its doping, pretreatment or contamination", "equation": "Ga (deep) + Ge (shallow) → Ga (shallow) + Ge (deep)", "surface": "H-covered Ge(001)-2×1: rows of dimers, four to a cell. Each dangling bond bears H.", "series": [{"series": "surface segregation, as the dopant changes (crystal: Ge; face: (001)-2×1; cover: H; in a cell of four dimers)", "what_changes": "the dopant", "here": "Ga"}, {"series": "surface segregation, as the crystal changes (dopant: Ga; face: (001)-2×1; cover: H)", "what_changes": "the crystal", "here": "Ge, in a cell of four dimers"}, {"series": "surface segregation, as the cover changes (dopant: Ga; crystal: Ge; face: (001)-2×1; in a cell of four dimers)", "what_changes": "the cover", "here": "H"}, {"series": "surface segregation, as the face changes (dopant: Ga; crystal: Ge; cover: H)", "what_changes": "the face", "here": "(001)-2×1, in a cell of four dimers"}], "method": {"slab": "The slab has 14 atomic layers, and was built at the bulk's r²SCAN+rVV10 lattice constants. Its lowest two layers are held, as is the underside's ending of H. The top's reconstruction and cover were chosen, and weren't tested against others. The dopant was relaxed from the lattice's sites. No other form, such as an interstitial, was searched for. For this record DFT relaxed all but the 32 held atoms of the slab's 136 (GaGe₁₁₁H₂₄), in a periodic cell of 11.31 by 11.31 Å at 90° (1.28 nm²) that is 32.5 Å high.", "dft": "Plane-wave PAW DFT in our DFT code, with a cutoff of 510 eV (around which the plane waves fade out), a 2×2 mesh of k-points shifted from Γ by 0.5 and 0.5 of a step, Gaussian smearing of 0.02 eV and a dipole correction. Each gas is one molecule in a box, at the same cutoff. Structures were converged on r²SCAN+rVV10's own forces, to 0.03 eV/Å unless a doubt says otherwise, by our optimiser, in which a learned potential only chooses the next point. Each energy is then a single point with a search for lower electronic states, magnetic ones included. The values in HSE06-D3(BJ), rev-vdW-DF2 and RPBE are such single points on r²SCAN+rVV10's structures, and not those methods' own minima or saddles. RPBE has no dispersion term, so can put a state that dispersion binds, as it does a large adsorbed molecule, far too high.", "search": "Each slab was relaxed by DFT from the built lattice, with no search for rebuilt forms, so a lower form may exist."}, "known_errors": ["This sort of step missed our check against measurements. Against 6 measured segregation enthalpies on Si(001) and Ge(001), r²SCAN+rVV10 was off by 0.29 eV on average (53% of their mean size), and too low in 4. On the same structures the error was 0.30 eV (53%) in HSE06-D3(BJ), 0.26 eV (47%) in rev-vdW-DF2, 0.28 eV (51%) in RPBE. Of 9 differences over 0.3 eV between those cases, r²SCAN+rVV10 had the right sign in 8, and was off by 0.39 eV (72%) on average. The references are all one laboratory's, from growth that may not have reached equilibrium, and no compound was checked.", "On our structures, mostly of non-metals, VASP's single points repeated 133 of r²SCAN+rVV10's barriers to 0.008 eV on average (1% of their mean size), and 159 reaction energies to 0.012 eV (1%). A finer k-mesh moved such values by under 0.01 eV on average (under 1%), and by 0.17 eV at most.", "Segregation energies can depend more on the k-mesh than that average, where the dopant gives a carrier. A dopant can also give its carrier to the surface's own states, and its energy then needn't have levelled off by the deep reference's layer.", "Energies are electronic ones, extrapolated to no smearing, with no zero-point, thermal or entropy terms and no spin–orbit coupling. They hold for this slab and coverage, and the slab's size wasn't varied for this case."], "values": [{"quantity": "segregation energy to the top atomic layer", "definition": "The neutral slab's energy with the Ga atom there, less that with it in the ninth atomic layer, so it's negative where the shallower site is favoured. There is one Ga atom to 128 Å² of the face, so neither state is the dilute bulk's. In a covered site the Ga atom starts bonded to that site's H.", "eV": {"r²SCAN+rVV10": 0.23, "HSE06-D3(BJ)": 0.22, "rev-vdW-DF2": 0.17, "RPBE": 0.13}, "agreement": "The slab's 3 methods with dispersion agree on the sign, and span 0.06 eV, or 26% of r²SCAN+rVV10's value. RPBE, without dispersion, has the same sign as r²SCAN+rVV10."}, {"quantity": "segregation energy to the second atomic layer", "definition": "As for the value before, at this site.", "eV": {"r²SCAN+rVV10": 0.15, "HSE06-D3(BJ)": 0.15, "rev-vdW-DF2": 0.13, "RPBE": 0.12}, "agreement": "The slab's 3 methods with dispersion agree on the sign, and span 0.02 eV, or 13% of r²SCAN+rVV10's value. RPBE, without dispersion, has the same sign as r²SCAN+rVV10."}, {"quantity": "segregation energy to the third atomic layer (between the dimer rows)", "definition": "As for the value before, at this site.", "eV": {"r²SCAN+rVV10": -0.1, "HSE06-D3(BJ)": -0.12, "rev-vdW-DF2": -0.1, "RPBE": -0.12}, "agreement": "The slab's 3 methods with dispersion agree on the sign, and span 0.02 eV. RPBE, without dispersion, has the same sign as r²SCAN+rVV10."}, {"quantity": "segregation energy to the third atomic layer (under a dimer row)", "definition": "As for the value before, at this site.", "eV": {"r²SCAN+rVV10": 0.29, "HSE06-D3(BJ)": 0.29, "rev-vdW-DF2": 0.27, "RPBE": 0.26}, "agreement": "The slab's 3 methods with dispersion agree on the sign, and span 0.02 eV, or 7% of r²SCAN+rVV10's value. RPBE, without dispersion, has the same sign as r²SCAN+rVV10."}, {"quantity": "segregation energy to the fourth atomic layer (between the dimer rows)", "definition": "As for the value before, at this site.", "eV": {"r²SCAN+rVV10": -0.02, "HSE06-D3(BJ)": -0.03, "rev-vdW-DF2": -0.02, "RPBE": -0.04}, "agreement": "The slab's 3 methods with dispersion agree on the sign, and span 0.01 eV."}, {"quantity": "segregation energy to the fourth atomic layer (under a dimer row)", "definition": "As for the value before, at this site.", "eV": {"r²SCAN+rVV10": 0.18, "HSE06-D3(BJ)": 0.19, "rev-vdW-DF2": 0.17, "RPBE": 0.16}, "agreement": "The slab's 3 methods with dispersion agree on the sign, and span 0.02 eV, or 11% of r²SCAN+rVV10's value. RPBE, without dispersion, has the same sign as r²SCAN+rVV10."}, {"quantity": "segregation energy to the sixth atomic layer", "definition": "As for the value before, at this site.", "eV": {"r²SCAN+rVV10": 0.02, "HSE06-D3(BJ)": 0.02, "rev-vdW-DF2": 0.01, "RPBE": 0.01}, "agreement": "The slab's 3 methods with dispersion agree on the sign, and span 0.01 eV."}, {"quantity": "segregation energy to the top atomic layer, with that site's H gone to the gas as ½ H₂", "definition": "The energy of the slab with a bare Ga atom in its top layer and of half a H₂ molecule, less that of the wholly covered slab with the Ga atom in the ninth atomic layer.", "eV": {"r²SCAN+rVV10": 0.26, "HSE06-D3(BJ)": 0.03, "rev-vdW-DF2": 0.34, "RPBE": 0.3}, "agreement": "The slab's 3 methods with dispersion agree on the sign, and span 0.31 eV, or 119% of r²SCAN+rVV10's value. RPBE, without dispersion, has the same sign as r²SCAN+rVV10."}], "notes": ["In HSE06-D3(BJ) the total moment of 8 of the states doesn't fit the number of electrons, since levels are partly filled over the k-points. A state with a gap may lie lower in that method."], "states": {"about": "All of these are r²SCAN+rVV10's, unless a key names another method. An atom's number is its place in the cell, and a bonded neighbour is any atom within about 1.3 times the sum of the covalent radii, which at a saddle can be a mere contact. Bader's charges are left out where their basins were doubtful, and on a slab with covalent bonds between like atoms, where their signs can mislead. Löwdin's are on another scale, and are too positive by the electrons that their orbitals miss, as their mean shows. A slab's gap and edges are those of the whole thin slab at its k-points, surface states and underside included, so they aren't the material's own. Those points omit Γ, so they can overstate even the slab's gap, and serve only to compare states. Where a molecule has no bound empty level, its LUMO is a state of its box. The dipole is the whole cell's, and is positive where its positive end is on top.", "each": [{"state": "Ga in the top atomic layer", "formula": "GaGe₁₁₁H₂₄", "forms_relaxed_by_dft": 1, "bonded_neighbours_Å": {"Ga6": "H135 1.55, Ge12 2.49, Ge13 2.49, Ge8 2.51"}, "loewdin_charges_e": {"Ga6": 0.01, "mean of all atoms": 0.03}, "gap_eV": {"r²SCAN+rVV10": 0.0, "HSE06-D3(BJ)": 0.0}, "dipole_e_Å": -0.29, "positions_Å": "Ga6 6.18 6.18 25.48; Ge8 7.95 7.95 25.33; Ge12 7.10 4.38 24.03; Ge13 4.38 7.10 24.03; H135 5.75 5.75 26.91"}, {"state": "Ga in the second atomic layer", "formula": "GaGe₁₁₁H₂₄", "forms_relaxed_by_dft": 1, "bonded_neighbours_Å": {"Ga12": "Ge20 2.45, Ge4 2.45, Ge6 2.45, Ge22 2.46"}, "loewdin_charges_e": {"Ga12": -0.1, "mean of all atoms": 0.03}, "gap_eV": {"r²SCAN+rVV10": 0.0, "HSE06-D3(BJ)": 0.0}, "dipole_e_Å": -0.2, "positions_Å": "Ge4 9.03 3.36 25.31; Ge6 6.19 6.20 25.31; Ga12 7.13 4.30 24.09; Ge20 5.68 2.85 22.76; Ge22 8.44 5.61 22.47"}, {"state": "Ga in the third atomic layer (between the dimer rows)", "formula": "GaGe₁₁₁H₂₄", "forms_relaxed_by_dft": 1, "bonded_neighbours_Å": {"Ga20": "Ge9 2.45, Ge12 2.45, Ge26 2.47, Ge27 2.47"}, "loewdin_charges_e": {"Ga20": -0.09, "mean of all atoms": 0.03}, "gap_eV": {"r²SCAN+rVV10": 0.0, "HSE06-D3(BJ)": 0.0}, "dipole_e_Å": -0.14, "positions_Å": "Ge9 4.17 1.34 24.00; Ge12 7.14 4.32 24.00; Ga20 5.66 2.83 22.75; Ge26 7.04 1.44 21.24; Ge27 4.27 4.21 21.24"}, {"state": "Ga in the third atomic layer (under a dimer row)", "formula": "GaGe₁₁₁H₂₄", "forms_relaxed_by_dft": 1, "bonded_neighbours_Å": {"Ga22": "Ge28 2.42, Ge30 2.42, Ge14 2.42, Ge12 2.42"}, "loewdin_charges_e": {"Ga22": -0.14, "mean of all atoms": 0.03}, "gap_eV": {"r²SCAN+rVV10": 0.0, "HSE06-D3(BJ)": 0.0}, "dipole_e_Å": -0.17, "positions_Å": "Ge12 7.17 4.34 23.98; Ge14 9.81 6.98 23.98; Ga22 8.49 5.66 22.43; Ge28 9.88 4.26 21.04; Ge30 7.09 7.06 21.04"}, {"state": "Ga in the fourth atomic layer (between the dimer rows)", "formula": "GaGe₁₁₁H₂₄", "forms_relaxed_by_dft": 1, "bonded_neighbours_Å": {"Ga27": "Ge38 2.44, Ge35 2.44, Ge20 2.46, Ge21 2.46"}, "loewdin_charges_e": {"Ga27": -0.11, "mean of all atoms": 0.03}, "gap_eV": {"r²SCAN+rVV10": 0.0, "HSE06-D3(BJ)": 0.0}, "dipole_e_Å": -0.08, "positions_Å": "Ge20 5.64 2.85 22.70; Ge21 2.85 5.64 22.70; Ga27 4.24 4.24 21.24; Ge35 2.88 2.88 19.75; Ge38 5.61 5.61 19.75"}, {"state": "Ga in the fourth atomic layer (under a dimer row)", "formula": "GaGe₁₁₁H₂₄", "forms_relaxed_by_dft": 1, "bonded_neighbours_Å": {"Ga30": "Ge40 2.40, Ge38 2.40, Ge22 2.41, Ge24 2.41"}, "loewdin_charges_e": {"Ga30": -0.14, "mean of all atoms": 0.03}, "gap_eV": {"r²SCAN+rVV10": 0.0, "HSE06-D3(BJ)": 0.0}, "dipole_e_Å": -0.1, "positions_Å": "Ge22 8.47 5.67 22.41; Ge24 5.67 8.47 22.41; Ga30 7.07 7.07 21.03; Ge38 5.64 5.64 19.75; Ge40 8.51 8.51 19.75"}, {"state": "Ga in the sixth atomic layer", "formula": "GaGe₁₁₁H₂₄", "forms_relaxed_by_dft": 1, "bonded_neighbours_Å": {"Ga44": "Ge52 2.41, Ge54 2.43, Ge36 2.44, Ge38 2.44"}, "loewdin_charges_e": {"Ga44": -0.13, "mean of all atoms": 0.03}, "gap_eV": {"r²SCAN+rVV10": 0.0, "HSE06-D3(BJ)": 0.0}, "dipole_e_Å": 0.01, "positions_Å": "Ge36 8.43 2.81 19.73; Ge38 5.63 5.60 19.73; Ga44 7.04 4.22 18.30; Ge52 5.67 2.84 16.88; Ge54 8.47 5.64 16.96"}, {"state": "Ga in the ninth atomic layer", "formula": "GaGe₁₁₁H₂₄", "forms_relaxed_by_dft": 1, "bonded_neighbours_Å": {"Ga70": "Ge59 2.41, Ge62 2.42, Ge77 2.44, Ge76 2.44"}, "loewdin_charges_e": {"Ga70": -0.13, "mean of all atoms": 0.03}, "gap_eV": {"r²SCAN+rVV10": 0.0, "HSE06-D3(BJ)": 0.0}, "dipole_e_Å": 0.12, "positions_Å": "Ge59 4.26 4.26 15.43; Ge62 7.06 7.06 15.49; Ga70 5.67 5.67 14.08; Ge76 7.06 4.27 12.65; Ge77 4.27 7.06 12.65"}, {"state": "Ga in the top atomic layer, without that site's H", "formula": "GaGe₁₁₁H₂₃", "forms_relaxed_by_dft": 1, "bonded_neighbours_Å": {"Ga6": "Ge13 2.40, Ge12 2.40, Ge8 2.47"}, "loewdin_charges_e": {"Ga6": 0.15, "mean of all atoms": 0.03}, "gap_eV": {"r²SCAN+rVV10": 0.97, "HSE06-D3(BJ)": 1.33}, "band_edges_from_the_vacuum_eV": {"r²SCAN+rVV10": {"highest_filled": -4.49, "lowest_empty": -3.51}, "HSE06-D3(BJ)": {"highest_filled": -4.62, "lowest_empty": -3.29}}, "dipole_e_Å": 0.16, "positions_Å": "Ga6 6.29 6.29 24.93; Ge8 8.03 8.03 25.26; Ge12 7.16 4.25 24.00; Ge13 4.25 7.16 24.00"}, {"state": "H₂ in the gas", "formula": "H₂", "bonded_neighbours_Å": {"H1": "H2 0.74"}, "loewdin_charges_e": {"H1": 0.04, "mean of all atoms": 0.04}, "homo_lumo_gap_eV": {"r²SCAN+rVV10": 10.91, "HSE06-D3(BJ)": 11.48}}]}, "run_times": ["r²SCAN+rVV10 relaxation in our DFT code, with the learned potential PET-MAD choosing the steps, 8 runs (136 atoms): 328 to 948 s each on 32 vCPUs (AMD EPYC, Intel Xeon).", "r²SCAN+rVV10 single point in our DFT code, with a search for lower electronic states, 8 runs (136 atoms): 225 to 795 s each on 32 vCPUs (AMD EPYC, AMD EPYC 9755, Intel Xeon).", "r²SCAN+rVV10 relaxation in our DFT code, with the learned potential PET-MAD choosing the steps (135 atoms): 190 s on 16 vCPUs (Intel Xeon).", "r²SCAN+rVV10 single point in our DFT code, with a search for lower electronic states (135 atoms): 707 s on 16 vCPUs (AMD EPYC 9755).", "r²SCAN+rVV10 relaxation of a molecule in our DFT code, with the learned potential PET-MAD choosing the steps (2 atoms): 15 s on 8 vCPUs (AMD EPYC).", "r²SCAN+rVV10 single point of a molecule in our DFT code, with a search for lower electronic states (2 atoms): 18 s on 8 vCPUs (AMD EPYC).", "rev-vdW-DF2 single point in our DFT code, with a search for lower electronic states, 8 runs (136 atoms): 138 to 467 s each on 32 vCPUs (AMD EPYC, Intel Xeon).", "RPBE single point in our DFT code, with a search for lower electronic states, 8 runs (136 atoms): 123 to 469 s each on 32 vCPUs (AMD EPYC, Intel Xeon).", "HSE06-D3(BJ) single point in our DFT code, with a search for lower electronic states, 8 runs (136 atoms): 710 to 1,126 s each on 60 vCPUs (AMD EPYC, Intel Xeon).", "rev-vdW-DF2 single point in our DFT code, with a search for lower electronic states (135 atoms): 268 s on 16 vCPUs (AMD EPYC).", "RPBE single point in our DFT code, with a search for lower electronic states (135 atoms): 321 s on 16 vCPUs (AMD EPYC).", "HSE06-D3(BJ) single point in our DFT code, with a search for lower electronic states (135 atoms): 824 s on 32 vCPUs (AMD EPYC).", "rev-vdW-DF2 single point of a molecule in our DFT code, with a search for lower electronic states (2 atoms): 9 s on 8 vCPUs (AMD EPYC).", "RPBE single point of a molecule in our DFT code, with a search for lower electronic states (2 atoms): 6 s on 8 vCPUs (AMD EPYC).", "HSE06-D3(BJ) single point of a molecule in our DFT code, with a search for lower electronic states (2 atoms): 9 s on 8 vCPUs (AMD EPYC).", "ωB97M-V single point of a molecule in our DFT code, with a search for lower electronic states (2 atoms): 22 s on 8 vCPUs (AMD EPYC)."]}